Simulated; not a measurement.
{"formula": "Zn2SnGeAs4", "space_group": "I-4", "property": "vacancy", "of": {"defect": "As vacancy", "charge": 0}, "method": {"name": "r²SCAN supercell, relaxed in a fixed cell", "program": "dft", "known_error": "In 25 pure metals the vacancy's energy was 0.3 eV from the measured one on average and up to 1.1 eV off, and five vacancies other than O's in compounds with a gap were 0.2 to 1.1 eV too low; no alloy or metallic compound was checked, and of magnetic compounds only two oxides, whose O vacancies were 0.3 and 0.9 eV too high."}, "notes": ["It is in a supercell of 64 atoms that repeats every 11.5 Å.", "In the compound the chemical potential of As is at most its element's, and wherever it is lower, the vacancy costs less by as much.", "Only the neutral defect was calculated, though in a crystal with a gap a charged one may cost less.", "The values leave out spin–orbit coupling."], "caution": "The crystal's structure or ground state is in some doubt; see the notes after the results.", "structure": {"cell": {"a": 5.768, "c": 11.494}, "sites": [["Zn", "2a", 0, 0, 0], ["Zn", "2c", 0, 0.5, 0.25], ["Sn", "2b", 0, 0, 0.5], ["Ge", "2d", 0, 0.5, 0.75], ["As", "8g", 0.236, 0.2392, 0.8698]], "relaxed_in": "r²SCAN", "starting_structure": "a calculated one from the Open Quantum Materials Database"}, "values": {"formation_energy_with_its_atom_put_in_its_element_eV": 2.08, "the_same_with_no_atom_moved_eV": 2.81, "element_as": "black As (space group Cmce, not its usual form)", "change_of_net_moment_muB": null}, "ground_state": {"method": "r²SCAN", "program": "dft", "energy_above_hull_meV_per_atom": 6, "magnetic_order": "none"}, "notes_on_the_results": {"notes": ["Relaxing moves the nearest atoms: 2 Zn by 0.40 Å outwards on average; 1 Ge by 0.25 Å inwards; 1 Sn by 0.51 Å inwards. The only distance that shortens by 0.4 Å or more, to under 3.6 Å, is Ge–Sn, from 4.07 to 3.46 Å.", "It has a moment of 0.79 μB. This cell's electrons don't divide between the spins in whole numbers, as a lone defect's would, so its moment is unsure. The crystal's gap in r²SCAN is 0.48 eV, and the vacancy leaves 1.0 empty states in it, about 0.3 eV above the valence band (from −0.1 to 0.5 eV in this cell). Its filled levels lie in the valence band or near it, so any electrons that it frees lie that low, which doesn't rule out a deep donor.", "A learned potential (PET-OMat) gave DFT its first guess, and found no other low minimum by pushing the atoms around this vacancy. From the undistorted crystal, DFT reached the same energy.", "The remaining notes are on the crystal's structure and ground state.", "In r²SCAN, a gap as narrow as this crystal's is often half the real one, or less."]}, "run_times": {"this_property": ["The learned potential PET-OMat, relaxations of a supercell with a vacancy (63 atoms, 1 defect position): 29 s on 16 vCPUs (AMD EPYC).", "r²SCAN relaxation in a fixed cell, 5 runs (9 k-points): from 68 s (64 atoms, 4 steps) to 3.6 min (63 atoms, spin-polarised, 4 steps) on 16 vCPUs (Intel Xeon), summing to 10 min.", "r²SCAN single point, 6 runs (63 atoms, spin-polarised): from 46 s (9 k-points) to 5.3 min (32 k-points) on 16 vCPUs, summing to 13 min.", "r²SCAN single point (8 atoms, 72 k-points): 7 s on 4 vCPUs (AMD EPYC).", "Together these used 6.3 vCPU-hours.", "Its runs, timed or not, include those on the perfect crystal, but not any shared ones behind its element's energy."]}}